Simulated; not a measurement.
{"formula": "Sr2ErPaBi4", "space_group": "P2/m", "property": "band gap", "method": {"name": "HSE06, without phonons or spin–orbit coupling", "program": "our DFT code", "known_error": "We have no test on a narrow gap among heavy atoms with 4f electrons in the core, and in our tests on 56 compounds of Tl, Pb or Bi, HSE06 without spin–orbit coupling missed the measured gap by 0.5 eV on average, and was usually too wide."}, "notes": ["Spin–orbit coupling, which is left out, may narrow or close this gap.", "In our tests on 266 insulators with bismuth, it took 0.45 eV off the gap in the median, and up to 1.7.", "Real 4f levels can lie within the gap, and absorb light below it.", "The gap with spin–orbit coupling isn't calculated, since our PAW files with 4f electrons in the core are only scalar-relativistic.", "The remaining notes are on the crystal's structure and ground state.", "Few compounds of Pa have been made, so a missing competing phase is likelier than usual.", "Er is calculated as trivalent, with its 4f electrons held in the core, so their moment and levels are left out. Its PAW file is pslibrary's, regenerated with an added f projector that was set by agreement with VASP."], "caution": "The crystal's structure or ground state is in some doubt; see the notes after the results.", "values": {"band_gap_eV": 0.43, "gap_type": "direct", "valence_top_at": "Γ", "conduction_bottom_at": "Γ", "least_direct_gap_eV": 0.43, "band_gap_with_spin_orbit_eV": null}, "structure": {"cell": {"a": 7.845, "b": 4.59, "c": 8.099, "beta": 109.01}, "sites": [["Sr", "1a", 0, 0, 0], ["Sr", "1e", 0.5, 0.5, 0], ["Er", "1f", 0, 0.5, 0.5], ["Pa", "1g", 0.5, 0, 0.5], ["Bi", "2m", 0.2451, 0, 0.7231], ["Bi", "2n", 0.2616, 0.5, 0.2771]], "relaxed_in": "r²SCAN+rVV10", "starting_structure": "a calculated one from the Alexandria database"}, "ground_state": {"method": "r²SCAN+rVV10", "program": "our DFT code", "energy_above_hull_meV_per_atom": 6, "band_gap_eV": 0.46, "magnetic_order_without_4f_moments": "none"}, "notes_on_the_results": {"notes": ["The remaining notes are on the crystal's structure and ground state.", "A further run in VASP shows that spin–orbit coupling may open, close or invert a gap in the ground state."]}, "run_times": {"this_property": ["Our DFT code, HSE06 single point with band energies (8 atoms, 54 k-points, bands at 8 k-points): 2.3 min on 16 vCPUs (AMD EPYC)."]}}